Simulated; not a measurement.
{"formula": "Ba2Sc2Sb2As", "space_group": "I4/mmm", "property": "plasma frequency and Fermi velocity", "method": {"name": "r²SCAN+rVV10", "program": "The DFT code and BoltzTraP2 26.3.1", "known_error": "In our tests on 28 metals, its plasma frequencies missed the measured ones by 13% in the median and were mostly too high, most of all in the magnets Fe and FeSn, at 1.7 and 2.6 times the measured."}, "notes": ["BoltzTraP2 interpolated the bands from 244 irreducible k-points. The sums over the Fermi surface are at 300 K, without spin–orbit coupling. The plasma frequency is Drude's, unscreened. All electrons are taken to have one mean free path λ, which isn't calculated. Correlations that make electrons heavier are left out."], "values": {"plasma_frequency_eV": 1.97, "rms_fermi_velocity_1e5_m_per_s": 2.26, "resistivity_times_mean_free_path_1e-16_ohm_m2": 34.4, "lowest_plasma_frequency_eV": 1.23, "highest_plasma_frequency_eV": 2.25, "resistivity_times_mean_free_path_along_best_axis_1e-16_ohm_m2": 28.0, "resistivity_times_mean_free_path_along_worst_axis_1e-16_ohm_m2": 62.8}, "structure": {"cell": {"a": 5.041, "c": 17.636}, "sites": [["Ba", "4e", 0, 0, 0.1763], ["Sc", "4c", 0, 0.5, 0], ["Sb", "4e", 0, 0, 0.3837], ["As", "2a", 0, 0, 0]], "relaxed_in": "r²SCAN+rVV10", "starting_structure": "a calculated one from the Alexandria database"}, "ground_state": {"method": "r²SCAN+rVV10", "program": "dft", "energy_above_hull_meV_per_atom": 95, "magnetic_order": "none"}, "notes_on_the_results": {"notes": ["The plasma frequency is 2.25 eV in the ab plane and 1.23 along c, with a root mean square of 1.97. On their own k-mesh, these sums have 0.93 states per eV and atom at the Fermi level.", "The resistivity times λ is 28.0 × 10⁻¹⁶ Ω m² in the ab plane and 62.8 along c, with a harmonic mean of 34.4."]}, "run_times": {"this_property": ["r²SCAN+rVV10 single point with band energies (7 atoms, 243 k-points, bands at 46 k-points): 20 s on 4 vCPUs (Intel Xeon).", "r²SCAN+rVV10 single point with band energies, 4 runs (7 atoms, 243 k-points): from 6 s (bands at 100 k-points) to 19 s (bands at 320 k-points) on 16 vCPUs, summing to 50 s.", "BoltzTraP2, band interpolation and Boltzmann transport, 3 runs (7 atoms, 6 bands): from 3 s (46 irreducible k-points) to 4 s (244 irreducible k-points) on 4 vCPUs (AMD EPYC), summing to 10 s.", "Together these used 15 vCPU-minutes."]}}